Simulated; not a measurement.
{"formula": "NiMnTi2O6", "space_group": "R3", "property": "dielectric response", "method": {"name": "r²SCAN+U (U = 2.4 eV on Ni, 1.7 eV on Mn and 1.4 eV on Ti) finite displacements for the vibrations and the Born charges, by forces and Berry phases, and HSE06 perturbation theory for the electronic permittivity, at 0 K, in its magnetic order", "program": "dft", "known_error": "In our tests of this method on magnetic insulators in which HSE06 gave a value, most of them with a U, the electronic permittivity was typically 5% from the measured one (12 crystals, whose mean errors reached 10%), and the static one typically 7% (15, many measured at room temperature, whose mean errors reached 21%)."}, "notes": ["Perturbation theory here doesn't take r²SCAN with spin, so the electronic permittivity is HSE06's, on the same structure.", "The indices and the reflectance, at normal incidence, hold well below the gap and above the vibrations, and the polarisability is by Clausius and Mossotti's relation. A single permittivity is a mean over directions, and the single index and the reflectance follow from the mean electronic permittivity. The principal indices are listed lowest first, and the birefringence is their spread.", "Tensors have x along a and y in the plane of a and b, and a Born tensor is that of the atom at its site's listed position, with a row for each direction of the field. An element's sites are numbered in the structure's order.", "The listed frequencies are harmonic, at Γ and transverse, with each degenerate set given once. Stability away from Γ wasn't calculated.", "The static permittivity is for a cell that keeps its shape, so it leaves out any part from a piezoelectric strain.", "The remaining notes are on the crystal's structure and ground state.", "In our tests on oxides, the gap in r²SCAN with a U missed measured ones by 0.5 eV on average, and was about as often too wide as too narrow.", "r²SCAN+U can choose the wrong magnetic order, or give one to a crystal that really has none."], "values": {"static_permittivity": 19.4, "electronic_permittivity": 5.13, "ionic_permittivity": 14.2, "refractive_index": 2.27, "principal_refractive_indices": [2.157, 2.318, 2.318], "birefringence": 0.162, "reflectance_below_the_gap": 0.15, "electronic_polarisability_Å3_per_formula_unit": 14.5, "static_permittivity_tensor": [[22.0, 0, 0], [0, 22.0, 0], [0, 0, 14.1]], "electronic_permittivity_tensor": [[5.38, 0, 0], [0, 5.38, 0], [0, 0, 4.65]], "born_charges_e": [{"site": "Ni", "mean": 2.33, "tensor": [[2.16, 0.06, 0], [-0.06, 2.16, 0], [0, 0, 2.65]]}, {"site": "Mn", "mean": 2.57, "tensor": [[2.54, 0.07, 0], [-0.07, 2.54, 0], [0, 0, 2.65]]}, {"site": "Ti1", "mean": 5.14, "tensor": [[5.84, 0.04, 0], [-0.04, 5.84, 0], [0, 0, 3.72]]}, {"site": "Ti2", "mean": 4.94, "tensor": [[5.63, -0.02, 0], [0.02, 5.63, 0], [0, 0, 3.57]]}, {"site": "O1", "mean": -2.49, "tensor": [[-1.9, -0.3, -0.65], [-0.27, -3.47, -0.3], [-0.64, -0.24, -2.1]]}, {"site": "O2", "mean": -2.5, "tensor": [[-2.91, 0.85, -0.08], [0.92, -2.5, 0.7], [-0.08, 0.67, -2.1]]}], "infrared_active_frequencies_cm-1": [172, 211, 231, 243, 260, 275, 297, 339, 372, 380, 421, 467, 471, 493, 528, 606, 671, 695], "permittivity_that_each_adds": [0.25, 0.41, 0.02, 0.02, 1.81, 0.98, 5.82, 0.28, 0.03, 0.02, 1.65, 0.16, 0.15, 0.74, 1.76, 0.0, 0.09, 0.04], "other_optical_frequencies_cm-1": [], "highest_polar_longitudinal_frequency_cm-1": 773}, "structure": {"cell": {"a": 5.096, "c": 14.015}, "sites": [["Ni", "3a", 0, 0, 0], ["Mn", "3a", 0, 0, 0.2896], ["Ti", "3a", 0, 0, 0.5016], ["Ti", "3a", 0, 0, 0.7933], ["O", "9b", 0.0132, 0.3169, 0.4046], ["O", "9b", 0.0505, 0.6993, 0.562]], "relaxed_in": "r²SCAN+U (U = 2.4 eV on Ni, 1.7 eV on Mn and 1.4 eV on Ti)", "starting_structure": "a calculated one from the Alexandria database"}, "ground_state": {"method": "r²SCAN+U", "program": "dft", "energy_above_hull_meV_per_atom": 4, "magnetic_order": "antiferromagnetic"}, "notes_on_the_results": {"notes": ["Of the 14.2 that the ions add to the mean permittivity, 5.82 comes from the vibration at 297 cm⁻¹ (kinetic energy 77% O and 16% Ti), 1.81 from that at 260 cm⁻¹ (45% Ni, 40% O and 11% Mn) and 1.76 from that at 528 cm⁻¹ (87% O and 12% Ti). The lowest vibration that adds 0.1 or more is at 172 cm⁻¹ (56% Mn, 28% Ni and 12% Ti), and adds 0.25. The polar vibrations' mean frequency, weighted by what each adds and taken over inverse squares, is 311 cm⁻¹.", "The lowest optical vibration's kinetic energy is 56% Mn, 28% Ni and 12% Ti, and the highest one's 98% O.", "For comparison, the crystal was relaxed again and calculated wholly in PBEsol, with a U of 3.9 eV on Mn and 6.2 eV on Ni. Its volume there is 0.8% smaller. Its gap on the k-mesh is then 2.44 eV. That gives a mean electronic permittivity of 6.01 and a static one of 21.5, with the lowest vibration at 168 cm⁻¹. That relaxation, and any run in PBEsol with phonons or Berry phases, count in this record's times, but not in its values."]}, "run_times": {"this_property": ["r²SCAN+U finite-difference Γ-point phonons with their ground state (20 atoms, 81 k-points, spin-polarised): 8.7 min on 16 vCPUs (Intel Xeon).", "r²SCAN+U single point with Berry-phase polarisation, 21 runs (20 atoms, 6×6×6 k-mesh, spin-polarised): 31 s to 2.3 min each on 16 vCPUs, summing to 28 min.", "HSE06 single point (20 atoms, 25 k-points, spin-polarised): 31 s on 16 vCPUs (Intel Xeon).", "HSE06 DFPT permittivity and Born charges with their ground state (20 atoms, 25 k-points, further k-points of its own for the field's response, spin-polarised): 3.3 min on 32 vCPUs (Intel Xeon).", "PBEsol+U single point (20 atoms, 49 k-points, spin-polarised): 16 s on 4 vCPUs (Intel Xeon).", "PBEsol+U single point (20 atoms, 242 k-points, spin-polarised): 15 s on 16 vCPUs (Intel Xeon).", "PBEsol+U relaxation (20 atoms, 49 k-points, spin-polarised, 6 steps): 14 s on 16 vCPUs (Intel Xeon).", "PBEsol+U single point with band energies, 3 runs (20 atoms, 242 k-points, spin-polarised): from 14 s (bands at 48 k-points) to 27 s (bands at 37 k-points) on 16 vCPUs, summing to 67 s.", "PBEsol+U DFPT Γ-point phonons, permittivity and Born charges with their ground state (20 atoms, 81 k-points, further k-points of its own for the field's response, spin-polarised): 2.4 min on 16 vCPUs (Intel Xeon).", "Together these used 13 vCPU-hours."]}}